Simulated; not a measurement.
{"formula": "Ti3InN", "space_group": "Pm-3m", "property": "a calculation that gave no result", "of": {"calculation": "magnetocrystalline anisotropy", "settings": {"functional": "r2SCAN", "self-consistent": false}}, "method": {"name": "magnetocrystalline anisotropy, for the crystal as relaxed in r²SCAN", "program": "dft"}, "notes": ["The remaining notes are on the crystal's structure and ground state.", "A real form can lie above another if it is made at high pressure or temperature. DFT can also misrank two forms, as r²SCAN puts rutile above anatase, and hcp Co above bcc."], "caution": "The crystal's structure or ground state is in some doubt; see the notes after the results.", "structure": {"cell": {"a": 4.194}, "sites": [["Ti", "3c", 0, 0.5, 0.5], ["In", "1a", 0, 0, 0], ["N", "1b", 0.5, 0.5, 0.5]], "relaxed_in": "r²SCAN", "starting_structure": "a calculated one from the Materials Project"}, "ground_state": {"method": "r²SCAN", "program": "dft", "energy_above_hull_meV_per_atom": 28, "magnetic_order": "antiferromagnetic"}, "notes_on_the_results": {"notes": ["The anisotropy is not settled, since the spins' response to spin–orbit coupling could not be solved.", "The remaining notes are on the crystal's structure and ground state.", "The crystal lies 28 meV per atom above another structure of this formula, one from OQMD in space group Cmcm.", "DFT often gives a metal weak moments that the real one lacks, so this one's may not be real.", "In its magnetic order, a distortion strains the crystal by up to 2.8% and shifts atoms by up to 0.02 Å, which is averaged out in the structure that is given."]}, "run_times": {"this_calculation": ["r²SCAN single point with force-theorem magnetic anisotropy, stopped by an error (10 atoms, 405 k-points, spin-polarised): 33 s on 16 vCPUs (AMD EPYC)."]}}